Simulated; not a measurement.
{"formula": "Li3CmI6", "space_group": "C2", "property": "relaxed structure and formation energy", "method": {"name": "r²SCAN+rVV10", "program": "dft", "known_error": "On compounds of Pa to Cm in our tests, with or without rVV10, it missed over 50 measured formation enthalpies by 0.07 to 0.08 eV per atom and 147 volumes by 2.2% on average."}, "notes": ["DFT took every step of the relaxation. No distortion of lower symmetry was looked for, except any that an order of spins or orbitals brings, so the crystal may be unstable against one.", "The values with spin–orbit coupling rest on a further run, with no atom moved and the spins started along c. All the others leave it out. With Pa to Cm we haven't tested the coupling's effect on the formation energy against measurement, and it can differ much between functionals and between programs.", "The hull is built from a list of measured and predicted phases of these elements, in the same method. Most of those were relaxed by a learned potential and then loosely by DFT, which in a few left the potential's cell as it was.", "In our tests the cohesive energies of Th to Cm missed by up to 1 eV per atom.", "The density takes Cm's mass number as 247.", "A label such as Li1 counts that element's sites, in the structure's order.", "Our list of phases has no other structure of this formula, so none was compared.", "Nearly all the compounds of Cm from which the hull is built are copies of like elements' compounds, so a missing competing phase is likelier than usual.", "Curium has no stable isotope, so this crystal is radioactive.", "The gap of a halide in r²SCAN+rVV10 is typically 25 to 35% too narrow, by our tests.", "With spin–orbit coupling a gap in r²SCAN+rVV10 is usually too narrow, so it needn't be nearer the real one than the gap without.", "r²SCAN+rVV10 can choose the wrong magnetic order, or give one to a crystal that really has none."], "caution": "Some of these results are doubtful; see the notes after them.", "structure": {"cell": {"a": 7.424, "b": 12.885, "c": 7.408, "beta": 109.48}, "sites": [["Li", "2a", 0, 0, 0], ["Li", "2a", 0, 0.3424, 0], ["Li", "2b", 0, 0.8306, 0.5], ["Cm", "2a", 0, 0.6732, 0], ["I", "4c", 0.2469, 0.8439, 0.2557], ["I", "4c", 0.2416, 0.1777, 0.2492], ["I", "4c", 0.2545, 0.5023, 0.2452]], "relaxed_in": "r²SCAN+rVV10", "before_relaxation": {"source": "a guess, made by putting other elements into another crystal's structure, with its cell estimated from like compounds, by learned potentials and a fit to DFT's volumes", "space_group": "C2", "cell": {"a": 7.584, "b": 13.072, "c": 7.594, "beta": 109.1}, "sites": [["Li", "2a", 0, 0, 0], ["Li", "2a", 0, 0.3522, 0], ["Li", "2b", 0, 0.8193, 0.5], ["Cm", "2a", 0, 0.677, 0], ["I", "4c", 0.2327, 0.8457, 0.2547], ["I", "4c", 0.2439, 0.1854, 0.2384], ["I", "4c", 0.2479, 0.5094, 0.2324]]}}, "values": {"formation_energy_eV_per_atom": -1.425, "energy_above_hull_meV_per_atom": 7, "cohesive_energy_eV_per_atom": 3.2, "band_gap_eV": 2.66, "gap_is_direct": false, "least_direct_gap_eV": 2.88, "density_g_per_cm3": 5.12, "volume_Å3_per_atom": 33.4, "magnetic_order": "ferromagnetic", "kind_of_order_is_decided_in_this_method": false, "net_moment_μB_per_formula_unit": 7.0, "formation_energy_with_spin_orbit_eV_per_atom": -1.404, "band_gap_with_spin_orbit_eV": 2.13, "dimensions_of_bonding": 3, "is_polar": true, "nearest_neighbours_Å": {"Li–I": 2.94, "Cm–I": 3.07}, "neighbours": {"Li1, Li2 and Li3": "6 I at 2.94 to 3.11 Å [LiI₆ octahedron, angles 85 to 96°]", "Cm": "6 I (4 at 3.07 and 2 at 3.08 Å) [CmI₆ octahedron]", "I1, I2 and I3": "3 Li at 2.94 to 3.11 Å and 1 Cm at 3.07 to 3.08 Å"}, "lowest_mixture_of_other_formulas": [{"formula": "LiI", "space_group": "Fm-3m", "share_of_atoms": 0.6, "formation_energy_eV_per_atom": -1.365, "structure_is_from": "the Materials Project"}, {"formula": "CmI3", "space_group": "Cmcm", "share_of_atoms": 0.4, "formation_energy_eV_per_atom": -1.534, "structure_is_by_analogy": true}], "energy_above_that_mixture_meV_per_atom": 7}, "notes_on_the_results": {"notes": ["Another state ties with parallel spins, which are shown by convention.", "Through their 6 I, Li1 and Li2 each share edges with 5 Li and 3 Cm, and corners with 2 Li (Li–I–Li 174 to 176°). Through its 6 I, Li3 shares edges with 4 Li and 2 Cm, and corners with 4 Li (Li–I–Li 174 to 176°) and 2 Cm. Through its 6 I, Cm shares edges with 8 Li, and corners with 2 Li.", "The formation energy is relative to bcc Li, antiferromagnetic distorted double hcp Cm and solid I₂.", "The relaxed crystal is itself among the listed phases, one built by analogy with a form of Na₃GdI₆.", "The magnetic order is undecided, since the lowest states are too close to rank with confidence. The spins lie 7.4 Å or more apart and hardly couple, so they would be paramagnetic at all but the lowest temperatures.", "The gap depends on the order: in r²SCAN+rVV10 and on the same k-points, another state, with opposed spins and no net moment, has a gap that is 0.09 eV wider.", "The band gap runs from the top of the valence bands at Γ in the majority spin to the bottom of the conduction bands at the zone-boundary point k = (0, 1, 0.5) in the other. The least direct gap within one spin lies at the zone-boundary point k = (0, 1, 0). Here k is in the reciprocal axes of the conventional cell."]}, "run_times": {"relaxation_and_ground_state": ["r²SCAN+rVV10 single point, 7 runs (10 atoms, spin-polarised): from 49 s (24 k-points, light settings) to 1.8 min (3×3×3 k-mesh) on 4 vCPUs (Intel Xeon), summing to 7.7 min.", "r²SCAN+rVV10 single point, 8 runs (spin-polarised): from 11 s (20 atoms, 12 k-points, light settings) to 2.7 min (20 atoms, 90 k-points) on 16 vCPUs, summing to 6.3 min.", "r²SCAN+rVV10 relaxation (10 atoms, 3×3×3 k-mesh, spin-polarised, 11 steps): 3.1 min on 16 vCPUs (Intel Xeon).", "r²SCAN+rVV10 single point with band energies, 3 runs (10 atoms, spin-polarised): from 22 s (3×3×3 k-mesh, bands at 13 k-points) to 2.2 min (180 k-points, bands at 70 k-points) on 16 vCPUs, summing to 3.5 min.", "r²SCAN+rVV10+SOC single point with band energies, 2 runs (10 atoms, 3×3×3 k-mesh): 2.8 min (bands at 13 k-points) and 12 min (with a search for the band edges over many further k-points) on 16 vCPUs (Intel Xeon).", "Together these used 8.0 vCPU-hours."]}}